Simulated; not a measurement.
{"formula": "GaAs", "space_group": "F-43m", "property": "phonon-limited carrier mobility", "of": {"carriers": "holes"}, "method": {"name": "Iterated Boltzmann equation with all phonons and electron–phonon matrix elements in PBEsol at the structure given, dipoles and quadrupoles included, on bands that our own script fitted to HSE06's, with spin–orbit coupling in the bands but not in the permittivities", "program": "ABINIT 10.8.3, and our DFT code for HSE06's bands", "known_error": "It leaves out defects, dopants and two-phonon scattering, and in our tests on ten mobilities it gave 0.7 to 3.2 times the measured value, and typically 1.7 times."}, "values": {"drift_mobility_300K_cm2_per_V_s": 470, "weighted_mobility_300K_cm2_per_V_s": 230, "diffusion_coefficient_300K_cm2_per_s": 12, "momentum_relaxation_time_300K_fs": 110, "acoustic_branches_share_of_resistance_to_nearest_5_percent": 25, "conductivity_mass_300K_in_electron_masses": 0.39, "density_of_states_mass_of_all_valleys_300K_in_electron_masses": 0.61, "effective_density_of_states_300K_1e19_per_cm3": 1.2, "modelled_seebeck_coefficient_at_1e18_per_cm3_300K_microvolt_per_K": 380, "modelled_highest_power_factor_300K_microwatt_per_cm_K2": 25, "electronic_permittivity": 11.3, "static_permittivity": 13.3, "highest_phonon_energy_meV": 35}, "structure": {"cell": {"a": 5.666}, "sites": [["Ga", "4a", 0, 0, 0], ["As", "4c", 0.25, 0.25, 0.25]], "relaxed_in": "r²SCAN", "starting_structure": "a measured one from the Crystallography Open Database"}, "measured": ["The measured hole mass is 0.51 mₑ, a heavy-hole mass, averaged over directions (quoted by Marsusi et al., arXiv:2209.13522, 2022).", "The measured hole mass is 0.082 mₑ, of the light hole, at 77 K, by cyclotron resonance (quoted by Cox et al., arXiv:1912.01685, 2019).", "The measured static permittivity is 12.95, at room temperature, by microwave measurement, on Cr-doped, semi-insulating material (Courtney, IEEE Transactions on Microwave Theory and Techniques, 1977).", "The measured electronic permittivity is 10.88, at 300 K (quoted by Skelton et al., arXiv:2005.00277, 2020).", "The measured hole mobility is 400 cm²/(V s), given as an upper value, near 300 K, by the Hall effect, on weakly doped samples (quoted by the Ioffe Institute's archive of semiconductors).", "A static permittivity can change greatly with temperature where a phonon is soft.", "Defects scatter too, so a real sample's value tends to lie below a perfect crystal's."], "ground_state": {"method": "r²SCAN", "program": "our DFT code", "energy_above_hull_meV_per_atom": 0, "magnetic_order": "none"}, "notes_on_the_results": {"notes": ["The holes lie in one valley at Γ.", "The permittivities are PBEsol's, with its gap widened by 0.97 eV, as much as HSE06 widens it between PBEsol's edges. 1/ε∞ − 1/ε₀, together with the polar phonons' energy, sets how strongly those of long wavelength scatter. At shorter wavelengths the scattering keeps more of PBEsol's own screening.", "The Seebeck coefficient and the power factor are from a model with these carriers alone, in which the conductivity is a power of the energy, fitted to the Boltzmann equation's solution. The power factor is the highest within the doping that the model covers, at about 10¹⁹ per cm³. The model leaves out scattering by dopants, screening by their carriers, and phonon drag. In our tests on 19 samples of seven crystals, within the doping that it covers, it gave 0.3 to 1.4 times the measured Seebeck coefficients, and typically 0.8 times. It gave 1.2 to 6 times four measured power factors. With a third as many wavevectors the power factor is 15% higher. On that mesh the mobility changes the other way, so the difference comes from the model's fitted exponent or the density-of-states mass.", "With PBEsol's own bands (conductivity mass 0.46 mₑ) and electronic permittivity (14.6), the mobility would be about 1.2 times as high. With a third as many wavevectors for the carriers, the mobility is 10% lower, so a finer mesh would probably raise it further.", "The remaining notes are on the crystal's structure and ground state.", "At its size, the gap in r²SCAN is typically 20 to 40% too narrow, by our tests, and can be under half the real one."]}, "run_times": {"this_property": ["ABINIT, PBEsol search for band valleys with its ground state (2 atoms, bands with spin–orbit coupling): 1.9 min on 32 vCPUs (AMD EPYC).", "ABINIT, PBEsol DFPT electron–phonon coupling with its ground state and iterative Boltzmann mobilities (2 atoms, 4×4×4 q-mesh, k-meshes up to 74×74×74 near the band edge, bands with spin–orbit coupling): 23 min on 32 vCPUs (AMD EPYC)."]}}